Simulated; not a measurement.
{"formula": "YScTeO6", "space_group": "P-31c", "property": "band gap", "method": {"name": "HSE06, without phonons or spin–orbit coupling, but for the values that name the coupling", "program": "dft"}, "notes": ["The change that spin–orbit coupling makes to the gap is from HSE06 made self-consistent with it."], "values": {"band_gap_eV": 5.35, "gap_type": "direct", "valence_top_at": "M", "conduction_bottom_at": "M", "least_direct_gap_eV": 5.35, "band_gap_with_spin_orbit_eV": 5.36, "least_direct_gap_with_spin_orbit_eV": 5.36}, "structure": {"cell": {"a": 5.288, "c": 9.586}, "sites": [["Y", "2b", 0, 0, 0], ["Sc", "2c", "1/3", "2/3", 0.25], ["Te", "2d", "2/3", "1/3", 0.25], ["O", "12i", 0.0255, 0.3697, 0.6379]], "relaxed_in": "r²SCAN", "starting_structure": "a calculated one from the Alexandria database"}, "ground_state": {"method": "r²SCAN", "program": "dft", "energy_above_hull_meV_per_atom": 33, "band_gap_eV": 4.15, "band_gap_with_spin_orbit_eV": 4.15, "magnetic_order": "none"}, "notes_on_the_results": {"on_the_method": {"known_error": "In our tests on crystals other than halides to which it gave 4 to 6 eV, HSE06 missed 14 measured band gaps by 0.4 eV on average, nearly always too narrow, and 28 edges of absorption by as much, either way."}}, "run_times": {"this_property": ["HSE06 single point (18 atoms, 32 k-points): 15 s on 16 vCPUs (AMD EPYC).", "HSE06+SOC single point (18 atoms, 32 k-points): 83 s on 16 vCPUs (AMD EPYC).", "Together these used 26 vCPU-minutes."]}}